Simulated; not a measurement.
{"formula": "Ba2SrWO6", "space_group": "R-3", "property": "Seebeck coefficient against doping and temperature", "of": {"carriers": "electrons"}, "method": {"name": "Boltzmann equation at a constant relaxation time, on r²SCAN's bands with spin–orbit coupling", "program": "The DFT code and BoltzTraP2 26.3.1"}, "notes": ["BoltzTraP2 interpolated the bands from 290 k-points that symmetry leaves distinct, and misses further points near the edges by about 1 meV.", "Each mass is that of one parabolic band with as many electrons and the same conductivity or Seebeck coefficient.", "The values without an axis are for grains of all orientations side by side.", "While one sign of carrier conducts, the coefficient depends on how the relaxation time changes with energy, and not on its length. The second set of values has scattering in proportion to the density of states, which in doped crystals missed measurements by more, nearly always falling short, and sometimes had the wrong sign.", "The highest power factor is sought among the dopings of 10¹⁷ to 10²¹ per cm³ that give the coefficient the carriers' own sign, and leave the Fermi level within 0.5 eV of the gap.", "Doping only moves the Fermi level in the static crystal's bands, which is crude at 10²¹ per cm³. Phonon drag and polarons are left out, and whether the crystal can be so doped or so heated isn't calculated.", "The remaining notes are on the crystal's structure and ground state.", "In a wide-gap oxide of Ti, V, Nb, Ta, Mo or W, the gap in r²SCAN is typically 0 to 15% below the measured edge of absorption, by our tests."], "caution": "Some of these results are doubtful; see the notes after them.", "structure": {"cell": {"a": 6.125, "c": 14.634}, "sites": [["Ba", "6c", 0, 0, 0.2525], ["Sr", "3a", 0, 0, 0], ["W", "3b", 0, 0, 0.5], ["O", "18f", 0.0444, 0.4612, 0.2426]], "relaxed_in": "r²SCAN", "starting_structure": "a calculated one from the Materials Project"}, "values": {"net_doping_per_cm3": [1e+18, 1e+19, 1e+20, 1e+21], "seebeck_coefficient_microvolt_per_K": {"300 K": [-592, -394, -205, -66], "600 K": [-685, -486, -291, -119], "900 K": [-734, -536, -339, -152]}, "seebeck_coefficient_with_scattering_by_density_of_states_microvolt_per_K": {"300 K": [-537, -340, -157, -30], "600 K": [-625, -427, -233, -63], "900 K": [-675, -476, -280, -95]}, "seebeck_coefficient_by_axis_microvolt_per_K": {"a": {"300 K": [-592, -394, -205, -66], "600 K": [-684, -486, -291, -118], "900 K": [-734, -535, -338, -151]}, "c": {"300 K": [-592, -395, -205, -66], "600 K": [-685, -487, -292, -120], "900 K": [-736, -538, -341, -154]}}, "conductivity_over_relaxation_time_1e18_per_ohm_m_s": {"300 K": [0.03, 0.3, 2.9, 26], "600 K": [0.027, 0.27, 2.6, 23], "900 K": [0.023, 0.23, 2.2, 20]}, "conductivity_over_relaxation_time_by_axis_1e18_per_ohm_m_s": {"a": {"300 K": [0.03, 0.29, 2.9, 25], "600 K": [0.026, 0.26, 2.6, 23], "900 K": [0.022, 0.22, 2.2, 19]}, "c": {"300 K": [0.031, 0.31, 3.0, 27], "600 K": [0.028, 0.28, 2.7, 24], "900 K": [0.024, 0.24, 2.3, 21]}}, "fermi_level_above_the_conduction_band_bottom_eV": {"300 K": [-0.11, -0.05, 0.02, 0.15], "600 K": [-0.29, -0.17, -0.04, 0.13], "900 K": [-0.48, -0.3, -0.12, 0.09]}, "conductivity_mass_in_electron_masses": {"300 K": [0.94, 0.94, 0.96, 1.1], "600 K": [1.0, 1.1, 1.1, 1.2], "900 K": [1.2, 1.2, 1.3, 1.4]}, "seebeck_mass_in_electron_masses": {"300 K": [2.1, 2.1, 2.2, 2.3], "600 K": [2.2, 2.2, 2.2, 2.2], "900 K": [2.2, 2.2, 2.2, 2.1]}, "highest_power_factor_over_relaxation_time_1e10_W_per_m_K2_s": {"300 K": 14, "600 K": 34, "900 K": 47}, "doping_at_that_power_factor_per_cm3": {"300 K": 3e+20, "600 K": 6e+20, "900 K": 8e+20}, "seebeck_coefficient_at_that_power_factor_microvolt_per_K": {"300 K": -136, "600 K": -152, "900 K": -173}, "gap_of_these_bands_eV": 3.44}, "ground_state": {"method": "r²SCAN", "program": "dft", "energy_above_hull_meV_per_atom": 0, "magnetic_order": "none"}, "notes_on_the_results": {"notes": ["The bands have a gap of 3.44 eV, against a gap of 3.46 eV without spin–orbit coupling.", "Within 0.3 eV of their bottom, the conduction bands have minima at the zone-boundary point k = (0, 0.5, 1) (3 valleys). Here k is in the reciprocal axes of the conventional cell. Valleys with a barrier of under 15 meV between them count as one."], "on_the_method": {"known_error": "In our only tests with gaps over 1 eV in r²SCAN, on three oxides and TiCoSb, whose gaps reach 2.2 eV, it fell short of all 14 measured coefficients, typically by a third."}}, "run_times": {"this_property": ["r²SCAN+SOC single point with band energies, 3 runs (10 atoms, 4×4×4 k-mesh): from 12 s (bands at 59 k-points) to 32 s (bands at 223 k-points) on 16 vCPUs (AMD EPYC), summing to 59 s.", "BoltzTraP2, band interpolation and Boltzmann transport (10 atoms, 12 bands, 290 irreducible k-points): 7 s on 4 vCPUs (AMD EPYC).", "BoltzTraP2, band interpolation and search for valleys (10 atoms, 12 bands, 290 irreducible k-points): 4 s on 4 vCPUs (AMD EPYC).", "Together these used 16 vCPU-minutes."]}}